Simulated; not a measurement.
{"formula": "C16H15N3S2", "space_group": "P-1", "property": "electric field gradients and quadrupole couplings", "method": {"name": "r²SCAN+rVV10", "program": "dft", "known_error": "In our tests on 74 crystals, 83 quadrupole couplings of various elements lay typically 10% from the measured ones, and within 25% four times in five, though small ones can be far off."}, "notes": ["The gradients are for atoms at rest. Vzz is the tensor's principal value of largest size. A coupling is the size of eQVzz/h, for the isotope's tabulated quadrupole moment Q (Stone, IAEA, INDC(NDS)-0833, 2021). A site's number counts its element's sites in the structure's order.", "Our tests had no ²H, and no ¹⁴N in a molecule. Where water or a CH₃, NH₃ or NH₄ group turns, a measured coupling is an average, and can be far smaller.", "The remaining notes are on the crystal's structure and ground state.", "In a crystal of molecules, the gap in r²SCAN+rVV10 was typically 35 to 45% narrower than by G₀W₀ in our tests."], "caution": "Some of these results are doubtful; see the notes after them.", "structure": {"cell": {"a": 5.263, "b": 10.16, "c": 14.437, "alpha": 75.03, "beta": 83.38, "gamma": 77.45}, "sites": [["C", "2i", -0.0045, 0.1452, 0.3945], ["C", "2i", 0.0285, 0.1175, 0.8515], ["C", "2i", 0.0411, 0.2686, 0.513], ["C", "2i", 0.1291, 0.1586, 0.4677], ["C", "2i", 0.1832, 0.6341, 0.5195], ["C", "2i", 0.1695, 0.2852, 0.5916], ["C", "2i", 0.2279, 0.7576, 0.6363], ["C", "2i", 0.2374, 0.4399, 0.1937], ["C", "2i", 0.3155, 0.6466, 0.5935], ["C", "2i", 0.2947, 0.3084, 0.1759], ["C", "2i", 0.3142, 0.6336, 0.9104], ["C", "2i", 0.3976, 0.8738, 0.8937], ["C", "2i", 0.3912, 0.2054, 0.6295], ["C", "2i", 0.3865, 0.505, 0.8887], ["C", "2i", 0.4756, 0.7305, 0.8772], ["C", "2i", 0.4944, 0.7643, 0.2956], ["H", "2i", 0.0632, 0.0582, 0.3614], ["H", "2i", 0.0591, 0.4723, 0.235], ["H", "2i", 0.0765, 0.3729, 0.6218], ["H", "2i", 0.135, 0.6591, 0.953], ["H", "2i", 0.1634, 0.2367, 0.2035], ["H", "2i", 0.2537, 0.5487, 0.4851], ["H", "2i", 0.2647, 0.7065, 0.1763], ["H", "2i", 0.3008, 0.0815, 0.4916], ["H", "2i", 0.2645, 0.4274, 0.9129], ["H", "2i", 0.3342, 0.7689, 0.6928], ["H", "2i", 0.321, 0.8728, 0.9675], ["H", "2i", 0.4125, 0.3274, 0.7309], ["H", "2i", 0.4898, 0.5713, 0.6174], ["H", "2i", 0.4422, 0.0699, 0.1241], ["H", "2i", 0.4945, 0.116, 0.6034], ["N", "2i", 0.1827, 0.8024, 0.1928], ["N", "2i", 0.2821, 0.8435, 0.2607], ["N", "2i", 0.3934, 0.5321, 0.1628], ["S", "2i", 0.1346, 0.9614, 0.8151], ["S", "2i", 0.169, 0.1651, 0.9317]], "relaxed_in": "r²SCAN+rVV10", "starting_structure": "a measured one from the Crystallography Open Database"}, "values": {"sites": {"C1": {"Vzz_1e21_V_per_m2": 3.15, "asymmetry": 0.04}, "C2": {"Vzz_1e21_V_per_m2": 2.1, "asymmetry": 0.78}, "C3": {"Vzz_1e21_V_per_m2": 2.75, "asymmetry": 0.26}, "C4": {"Vzz_1e21_V_per_m2": 2.79, "asymmetry": 0.21}, "C5": {"Vzz_1e21_V_per_m2": 2.79, "asymmetry": 0.26}, "C6": {"Vzz_1e21_V_per_m2": 2.83, "asymmetry": 0.41}, "C7": {"Vzz_1e21_V_per_m2": 3.07, "asymmetry": 0.08}, "C8": {"Vzz_1e21_V_per_m2": 2.96, "asymmetry": 0.59}, "C9": {"Vzz_1e21_V_per_m2": 2.9, "asymmetry": 0.21}, "C10": {"Vzz_1e21_V_per_m2": 2.97, "asymmetry": 0.04}, "C11": {"Vzz_1e21_V_per_m2": 2.97, "asymmetry": 0.06}, "C12": {"Vzz_1e21_V_per_m2": 2.73, "asymmetry": 0.58}, "C13": {"Vzz_1e21_V_per_m2": 2.6, "asymmetry": 0.49}, "C14": {"Vzz_1e21_V_per_m2": 3.09, "asymmetry": 0.69}, "C15": {"Vzz_1e21_V_per_m2": 3.53, "asymmetry": 0.34}, "C16": {"Vzz_1e21_V_per_m2": 2.52, "asymmetry": 0.53}, "H1": {"Vzz_1e21_V_per_m2": 2.79, "asymmetry": 0.06, "isotope": "2H", "quadrupole_coupling_size_MHz": 0.193, "highest_NQR_line_MHz": 0.147}, "H2": {"Vzz_1e21_V_per_m2": 2.8, "asymmetry": 0.07, "isotope": "2H", "quadrupole_coupling_size_MHz": 0.193, "highest_NQR_line_MHz": 0.148}, "H3": {"Vzz_1e21_V_per_m2": 2.81, "asymmetry": 0.08, "isotope": "2H", "quadrupole_coupling_size_MHz": 0.194, "highest_NQR_line_MHz": 0.149}, "H4": {"Vzz_1e21_V_per_m2": 2.79, "asymmetry": 0.06, "isotope": "2H", "quadrupole_coupling_size_MHz": 0.193, "highest_NQR_line_MHz": 0.148}, "H5": {"Vzz_1e21_V_per_m2": 2.84, "asymmetry": 0.06, "isotope": "2H", "quadrupole_coupling_size_MHz": 0.196, "highest_NQR_line_MHz": 0.15}, "H6": {"Vzz_1e21_V_per_m2": 2.88, "asymmetry": 0.07, "isotope": "2H", "quadrupole_coupling_size_MHz": 0.199, "highest_NQR_line_MHz": 0.153}, "H7": {"Vzz_1e21_V_per_m2": 2.12, "asymmetry": 0.24, "isotope": "2H", "quadrupole_coupling_size_MHz": 0.147, "highest_NQR_line_MHz": 0.119}, "H8": {"Vzz_1e21_V_per_m2": 2.93, "asymmetry": 0.07, "isotope": "2H", "quadrupole_coupling_size_MHz": 0.203, "highest_NQR_line_MHz": 0.156}, "H9": {"Vzz_1e21_V_per_m2": 2.71, "asymmetry": 0.07, "isotope": "2H", "quadrupole_coupling_size_MHz": 0.187, "highest_NQR_line_MHz": 0.144}, "H10": {"Vzz_1e21_V_per_m2": 2.89, "asymmetry": 0.06, "isotope": "2H", "quadrupole_coupling_size_MHz": 0.2, "highest_NQR_line_MHz": 0.153}, "H11": {"Vzz_1e21_V_per_m2": 2.69, "asymmetry": 0.03, "isotope": "2H", "quadrupole_coupling_size_MHz": 0.186, "highest_NQR_line_MHz": 0.14}, "H12": {"Vzz_1e21_V_per_m2": 2.67, "asymmetry": 0.09, "isotope": "2H", "quadrupole_coupling_size_MHz": 0.184, "highest_NQR_line_MHz": 0.142}, "H13": {"Vzz_1e21_V_per_m2": 2.9, "asymmetry": 0.06, "isotope": "2H", "quadrupole_coupling_size_MHz": 0.2, "highest_NQR_line_MHz": 0.153}, "H14": {"Vzz_1e21_V_per_m2": 2.71, "asymmetry": 0.03, "isotope": "2H", "quadrupole_coupling_size_MHz": 0.188, "highest_NQR_line_MHz": 0.142}, "H15": {"Vzz_1e21_V_per_m2": 2.88, "asymmetry": 0.07, "isotope": "2H", "quadrupole_coupling_size_MHz": 0.199, "highest_NQR_line_MHz": 0.152}, "N1": {"Vzz_1e21_V_per_m2": -6.93, "asymmetry": 0.86, "Vzz_axis": "at 89° to the line to its nearest atom, an H", "isotope": "14N", "quadrupole_coupling_size_MHz": 3.42, "highest_NQR_line_MHz": 3.3}, "N2": {"Vzz_1e21_V_per_m2": -9.95, "asymmetry": 0.41, "Vzz_axis": "at 42° to its shortest bond (to C)", "isotope": "14N", "quadrupole_coupling_size_MHz": 4.92, "highest_NQR_line_MHz": 4.19}, "N3": {"Vzz_1e21_V_per_m2": -8.73, "asymmetry": 0.27, "Vzz_axis": "at 59° to its shortest bond (to C)", "isotope": "14N", "quadrupole_coupling_size_MHz": 4.32, "highest_NQR_line_MHz": 3.53}, "S1": {"Vzz_1e21_V_per_m2": -20.9, "asymmetry": 0.85, "isotope": "33S", "quadrupole_coupling_size_MHz": 35.1, "highest_NQR_line_MHz": 19.5}, "S2": {"Vzz_1e21_V_per_m2": 19.1, "asymmetry": 0.97, "isotope": "33S", "quadrupole_coupling_size_MHz": 32.0, "highest_NQR_line_MHz": 18.4}}}, "ground_state": {"method": "r²SCAN+rVV10", "program": "dft", "energy_above_hull_meV_per_atom": 234, "magnetic_order": "none"}, "notes_on_the_results": {"notes": ["By Löwdin's projections, N1's p orbital along the axis of Vzz holds 1.51 electrons, and the two across it 1.18 each on average; N2's p orbital along the axis of Vzz holds 1.56 electrons, and the two across it 1.10 each on average; N3's p orbital along the axis of Vzz holds 1.57 electrons, and the two across it 1.16 each on average. These counts move charge from anions to cations, so they compare only between sites with like neighbours, and to about 0.03 electron. In our tests such counts followed large changes of a gradient, but not always those of about 10%.", "Where the asymmetry is near 1, Vzz's sign and axis say little."]}, "run_times": {"this_property": ["r²SCAN+rVV10 single point with electric field gradients (72 atoms, 64 k-points): 32 s on 16 vCPUs (AMD EPYC).", "r²SCAN+rVV10 single point (72 atoms, 64 k-points): 55 s on 16 vCPUs (AMD EPYC).", "Together these used 23 vCPU-minutes."]}}